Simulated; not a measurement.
{"formula": "CoPSe", "space_group": "Pca2_1", "property": "band gap", "method": {"name": "HSE06, without phonons or spin–orbit coupling, but for the values that name the coupling", "program": "dft", "known_error": "In our tests on eight compounds of Cr, Fe, Co or Ni without moments, HSE06's gap was always wider than the measured one, by 0.5 to 2.3 eV, about as much as it lay above plain r²SCAN's."}, "notes": ["If this gap lies between the filled and the empty d levels of Co, HSE06 may overstate it, since in pyrite it sets such levels over 1 eV farther apart than GW does (Zhang and Jiang, 2021, Front. Chem. 9, 747972).", "HSE06's band edges were sought on its k-mesh, at points where the ground state's bands lie at or near their edges, and where its own levels pointed to a narrower gap. So a place that symmetry doesn't fix is usually taken from those bands, and is only rough.", "Coordinates of k are in the reciprocal axes of the conventional cell."], "structure": {"cell": {"a": 5.578, "b": 5.615, "c": 5.566}, "sites": [["Co", "4a", 0.0127, 0.2337, 0], ["P", "4a", 0.12, 0.1228, 0.3755], ["Se", "4a", 0.1176, 0.6371, 0.1126]], "relaxed_in": "r²SCAN", "starting_structure": "a calculated one from the Alexandria database"}, "values": {"band_gap_eV": 1.71, "gap_type": "indirect", "valence_top_at": "near k = (0.35, 0, 0.35)", "conduction_bottom_at": "near k = (0, 0.08, 0)", "least_direct_gap_eV": 2.11, "least_direct_gap_at": "near k = (0, 0.26, 0)", "band_gap_with_spin_orbit_eV": 1.68}, "ground_state": {"method": "r²SCAN", "program": "dft", "energy_above_hull_meV_per_atom": 22, "band_gap_eV": 1.07, "magnetic_order": "none"}, "notes_on_the_results": {"notes": ["The gap with spin–orbit coupling is HSE06's, less the 0.03 eV that the coupling takes from the gap in r²SCAN on this structure.", "The remaining notes are on the crystal's structure and ground state.", "The crystal lies 22 meV per atom above another structure of this formula, one from the Materials Project in space group Pbca."]}, "run_times": {"this_property": ["HSE06 single point with band energies (12 atoms, 5×5×5 k-mesh, bands at 15 k-points): 58 s on 16 vCPUs (AMD EPYC).", "r²SCAN+SOC single point with band energies (12 atoms, 54 k-points, with a search for the band edges over many further k-points): 37 s on 16 vCPUs (AMD EPYC).", "Together these used 25 vCPU-minutes.", "Of these, the runs added for a study of the band edges with spin–orbit coupling (methods run: r²SCAN+SOC) used 9.9 vCPU-minutes.", "A calculation may also rest on runs that weren't added for it."]}}